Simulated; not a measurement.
{"formula": "C2H12F6N2Si", "space_group": "Pnnm", "property": "effective masses", "method": {"name": "r²SCAN+rVV10 without spin–orbit coupling or phonons, as the bare bands' conductivity masses, averaged over each edge's carriers at 300 K", "program": "The DFT code and BoltzTraP2 26.3.1"}, "notes": ["A carrier's mass is the harmonic mean over directions.", "The distance to the next band is the least at one k-point, among the states within 0.1 eV of the edge.", "Values are capped at 50 mₑ. A heavier mass is only rough, and the interpolation's noise can make it far too light.", "Coordinates of k are in the reciprocal axes of the conventional cell.", "The remaining notes are on the crystal's structure and ground state.", "In a crystal of molecules, the gap in r²SCAN+rVV10 was typically 35 to 45% narrower than by G₀W₀ in our tests."], "caution": "Some of these results are doubtful; see the notes after them.", "values": {"electron_mass_mₑ": 1.1, "electron_masses_by_direction_mₑ": {"along c": 0.69, "along b": 1.3, "along a": 1.9}, "electron_density_of_states_mass_mₑ": 1.2, "effective_density_of_conduction_states_at_300_K_per_cm3": 3.3e+19, "conduction_bottom_at": "Γ", "distance_to_the_next_conduction_band_eV": 0.51, "hole_mass_mₑ": 27, "hole_masses_by_direction_mₑ": {"along a": 9.9, "along c": "over 50", "along b": "over 50"}, "hole_density_of_states_mass_mₑ": 24, "effective_density_of_valence_states_at_300_K_per_cm3": 3e+21, "valence_top_at": "zone-boundary point k = (0.5, 0.5, 0)", "distance_to_the_next_valence_band_eV": 0.0}, "structure": {"cell": {"a": 7.005, "b": 9.361, "c": 6.04}, "sites": [["N", "4g", 0.3409, 0.2971, 0], ["H", "4g", 0.2159, 0.2398, 0], ["H", "4g", 0.3618, 0.7321, 0], ["H", "8h", 0.0054, 0.3645, 0.3532], ["H", "8h", 0.1595, 0.8635, 0.3642], ["Si", "2a", 0, 0, 0], ["C", "4g", 0.4896, 0.7978, 0], ["F", "4g", 0.0354, 0.8206, 0], ["F", "8h", 0.1689, 0.0203, 0.1985]], "relaxed_in": "r²SCAN+rVV10", "starting_structure": "a calculated one from the Materials Project"}, "ground_state": {"method": "r²SCAN+rVV10", "program": "dft", "energy_above_hull_meV_per_atom": 49, "magnetic_order": "none"}, "notes_on_the_results": {"notes": ["Holes, whose edge lies at the zone-boundary point k = (0.5, 0.5, 0): 9.89 mₑ along a, 170 along c and 180 along b, with a harmonic mean of 26.7. Their density-of-states mass, with all bands and valleys, is 24.2 mₑ. Two bands meet at the edge, to within 5 meV.", "HSE06 puts the valence top at zone-boundary point k = (0.5, 0, 0.5), so the holes' masses may differ from these."], "on_the_method": {"known_error": "We have no test on crystals of molecules or on bands as narrow as its holes', whose masses depend strongly on the functional, and whose real carriers often hop as small polarons."}}, "run_times": {"this_property": ["r²SCAN+rVV10 single point with band energies, 6 runs (46 atoms, 24 k-points): from 9 s (bands at 21 k-points) to 28 s (bands at 320 k-points) on 16 vCPUs (AMD EPYC), summing to 2.0 min.", "BoltzTraP2, band interpolation and Boltzmann transport (46 atoms, 8 bands, 339 irreducible k-points): 11 s on 4 vCPUs (AMD EPYC).", "Together these used 33 vCPU-minutes."]}}